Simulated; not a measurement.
{"formula": "MnVF4", "space_group": "P2_1/c", "property": "a calculation that gave no result", "of": {"calculation": "magnetocrystalline anisotropy", "settings": {"functional": "r2SCAN", "self-consistent": false}}, "method": {"name": "magnetocrystalline anisotropy, for the crystal as relaxed in r²SCAN+U (U = 1.7 eV on Mn and 1 eV on V)", "program": "dft"}, "notes": ["The remaining notes are on the crystal's structure and ground state.", "In our tests on five chlorides and bromides, the gap in r²SCAN with a U was up to 1.5 eV too narrow. We have tested no fluoride, whose gap may be several eV too narrow.", "r²SCAN+U can choose the wrong magnetic order, or give one to a crystal that really has none."], "caution": "The crystal's structure or ground state is in some doubt; see the notes after the results.", "structure": {"cell": {"a": 5.859, "b": 4.841, "c": 5.847, "beta": 111.51}, "sites": [["Mn", "2a", 0, 0, 0], ["V", "2d", 0.5, 0, 0.5], ["F", "4e", 0.1548, 0.1887, 0.3526], ["F", "4e", 0.35, 0.6981, 0.6577]], "relaxed_in": "r²SCAN+U (U = 1.7 eV on Mn and 1 eV on V)", "starting_structure": "a calculated one from the Alexandria database"}, "ground_state": {"method": "r²SCAN+U", "program": "dft", "energy_above_hull_meV_per_atom": 2, "magnetic_order": "antiferromagnetic"}, "notes_on_the_results": {"notes": ["The anisotropy is not settled, since the spins' response to spin–orbit coupling comes out unstable. An unstable response may be the method's fault, or the calculated collinear order may be no minimum.", "The remaining notes are on the crystal's structure and ground state.", "In rougher runs, whose k-points may differ, another magnetic order lies only 2.3 meV per Mn or V atom above the one that is given, and has a gap in r²SCAN+U that is about 0.3 eV narrower."]}, "run_times": {"this_calculation": ["r²SCAN single point with force-theorem magnetic anisotropy, stopped by an error, 3 runs (12 atoms, 64 k-points, spin-polarised): 21 to 30 s each on 16 vCPUs (AMD EPYC), summing to 75 s."]}}